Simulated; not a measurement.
{"formula": "NiCoTe4", "space_group": "C2/m", "property": "orbital make-up of the electronic states", "method": {"name": "r²SCAN+rVV10, with Löwdin's projections of the states", "program": "our DFT code", "known_error": "In our tests on 61 crystals, our DFT code and VASP agreed within 0.05 eV on a centre and 1 point on a share nine times in ten, but another choice of orbitals often changes a share by 10 to 60% of itself, and typically moves a centre by 0.1 eV, or by 0.3 for an early metal's d and 0.7 for a metal's p."}, "notes": ["Our DFT code projects the states on free atoms' orbitals, made orthogonal by Löwdin's method, and our own script averages over energy, so counts and shares are approximate.", "A shell's centre is the mean energy of the middle 80% of its filled states, over all its element's atoms, and its marks are the means around their 10% and 90% points. Its count includes its share of the bonds, so a formally empty shell has one too.", "Energies are from the Fermi level, and states are counted down to −12 eV, or −17 for Te 5s and Te 5p. A shell may have gaps between its marks, so its centre is a mean and needn't be a level. Weight in a distant band can pull a mark far out, and the centre too.", "Densities of states are of both spins, and are converged to about 5%, except beside narrow peaks and in dips. Those at the Fermi level are averaged over about 0.1 eV, so beside a steep edge they take in its tail.", "The rest of the states lies in shells that aren't named, such as most elements' outer s, or in no orbital, as between the atoms. Most metals' empty p shells aren't projected on, so their neighbours' counts and shares take in part of that weight.", "These states are calculated without spin–orbit coupling, which would split Te 5p."], "values": {"filled_shells": {"Ni 3d": {"electrons_per_atom": 8.8, "centre_eV": -2.58, "lower_mark_eV": -4.0, "upper_mark_eV": -1.5}, "Co 3d": {"electrons_per_atom": 8.0, "centre_eV": -1.75, "lower_mark_eV": -3.6, "upper_mark_eV": -0.8}, "Te 5s": {"electrons_per_atom": 1.9, "centre_eV": -11.69, "lower_mark_eV": -13.2, "upper_mark_eV": -7.6}, "Te 5p": {"electrons_per_atom": 4.2, "centre_eV": -3.51, "lower_mark_eV": -6.0, "upper_mark_eV": -0.9}}, "states_at_the_fermi_level_per_eV_per_atom": 0.36, "mean_states_per_eV_per_atom_in_ranges_from_the_fermi_level": {"−1.5 to 0 eV": 0.88, "−0.3 to 0 eV": 0.39, "0 to 0.3 eV": 0.39, "0 to 1.5 eV": 0.53}, "shares_at_the_fermi_level_percent": {"Te 5p": 68, "Co 3d": 14, "Ni 3d": 11, "Te 5s": 2, "the rest": 4}, "states_at_the_fermi_level_per_eV_per_atom_of_its_element": {"Ni 3d": 0.24, "Co 3d": 0.3, "Te 5s": 0.013, "Te 5p": 0.36}}, "structure": {"cell": {"a": 12.635, "b": 3.815, "c": 6.621, "beta": 121.54}, "sites": [["Ni", "2a", 0, 0, 0], ["Co", "2d", 0, 0.5, 0.5], ["Te", "4i", 0.1199, 0, 0.7827], ["Te", "4i", 0.381, 0, 0.71]], "relaxed_in": "r²SCAN+rVV10", "starting_structure": "a calculated one from the Alexandria database"}, "ground_state": {"method": "r²SCAN+rVV10", "program": "our DFT code", "energy_above_hull_meV_per_atom": 1, "magnetic_order": "none"}, "notes_on_the_results": {"notes": ["Within 1.5 eV of the Fermi level the density of states, per eV and atom and averaged over about 0.1 eV, is highest (1.60) at −1.30 eV. Within 1.5 eV of the Fermi level it is lowest (0.36) at +0.05 eV."]}, "run_times": {"this_property": ["Our DFT code, r²SCAN+rVV10 single point with density of states (6 atoms, 11×11×11 k-mesh, 20×20×20 k-mesh for the density of states): 57 s on 16 vCPUs (AMD EPYC)."]}}